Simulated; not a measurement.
{"material": "amorphous SiO₂/largely crystalline HfO₂ with an oxide layer of 50% P and 50% U", "family": "dipole layers between amorphous silica and largely crystalline hafnia", "design": {"dopant": "U", "codopant": "P", "share": 50}, "added_cations_1e14_per_cm2": {"P": 3.63, "U": 3.63}, "method": "Learned potentials made this structure. NEP89 quenched the two films, and PET-MAD relaxed them, and then, with every mass set to 25 u, melted the middle of the stack at 5000 K, held it at 3200 K for 4.5 ps, cooled it to 1400 K in 9 ps and then to 100 K, and relaxed it. r²SCAN at 500 eV (PAW, Γ point, dipole correction) then relaxed it for up to 12 steps, towards 0.12 eV/Å. Atoms tagged 0 stayed where the potentials put them, and those tagged 2 moved as one body. The undoped stacks' and crystalline oxides' values were calculated beforehand in the DFT code, with the same PAW files. A threshold shift is the vacuum step of a blank, which is the same stack with a layer of HfO₂, less this stack's. In trials with P alone, no chain of bonds joined the silica to the hafnia in 3 of 16 cells. The shift of such a cell is that of two separate faces with the oxide between them, and not of a bonded gate stack.", "check_against_measurements": "This method missed its check: for six elements, differences between mean shifts were 0.32 V off, where 0.25 was allowed and predicting no change gives 0.44. That supports a large change's direction, and not its size. The other quantities are unchecked. No measured shift was compared for P. No measured shift was compared for U.", "limits": "There is no silicon channel, gate metal or fixed charge, and the layer was put at the interface by hand. The potentials have no explicit long-range electrostatics. PET-MAD's energies favour large dipoles more than r²SCAN's do, so it probably exaggerates differences between layers. The slab's free faces can set its gap. The melt's height is fixed by an assumed volume for each oxide, which the added thickness mostly repeats.", "note": "This is one small glass. Its step scatters from glass to glass by 0.6 to 1.2 V, depending on the layer, so only the mean of many is a prediction. A state's shares are as the DFT code divides it among the atoms, and another division would give other shares.", "zero_of_the_shifts": "The blank only adds HfO₂ to HfO₂, which should shift nothing, yet its vacuum step lies 0.26 ± 0.05 V from that of the stack with no layer, for an unknown cause. So the zero of these shifts is unsure by about that much, and those from the blank were mostly more negative than the measured ones.", "threshold_shift_of_all_cells_V": {"mean": -0.467, "standard_error": 0.073, "cells": 119, "mean_from_the_stack_with_no_layer": -0.19}, "r2SCAN": {"vacuum_step_hafnia_less_silica_eV": 0.87, "slab_gap_eV": 1.941, "highest_filled_state_shares": {"Si": 0.02, "O": 0.64, "Hf": 0.0, "U": 0.34, "P": 0.0}, "lowest_empty_state_shares": {"Si": 0.0, "O": 0.12, "Hf": 0.01, "U": 0.87, "P": 0.0}, "threshold_shift_V": -2.266, "largest_force_left_eV_per_angstrom": 0.101, "dopants": {"P": {"effective_coordination_number": 3.95, "oxygen_bond_angstrom": 1.537, "share_of_its_oxygens_on_Si": 0.12, "share_of_its_oxygens_on_Hf": 0.69}, "U": {"effective_coordination_number": 3.72, "oxygen_bond_angstrom": 1.949, "share_of_its_oxygens_on_Si": 0.07, "share_of_its_oxygens_on_Hf": 0.47}}, "Si_O_Si_bridges": 42, "oxygens_on_one_Si": 11, "O_O_bonds": 0}, "structure_from_the_learned_potentials": {"cell_angstrom": [10.5, 10.5, 30.0], "elements": "Si O O Si O O O O O O O O O O Si O O O O Si O Si O Si O O O Si O O Si O Si Si O O O O O Si O O Si Si Si Si Si O O O O O O Si Si O O O Si Si Si Si O O O O O O Si Si O O O O Hf O O Hf Hf O O Hf O O O O O Hf Hf O O Hf Hf O O Hf O O O O O Hf O O O Hf Hf Hf O O Hf O O O Hf O O O O O O O O Hf O Hf Hf Hf Hf O O O O O O O O Hf Hf Hf Hf O O O U O O O O O P U O P O O P O O O O O O P O O O O O O O U O U", "tags": "100111110011010010000000101011011001100100010100000110010011110011111001221221222221111112221121211121212221121212221122112211212111221212221111111111111111111111111111111111", "positions_angstrom": [[5.469, 3.927, 8.787], [6.033, 1.217, 6.091], [3.886, 8.082, 8.407], [3.728, 2.854, 11.082], [10.356, 2.078, 14.427], [1.033, 6.042, 11.67], [9.382, 10.276, 10.221], [6.789, 3.186, 8.321], [4.447, 2.524, 7.818], [1.002, 2.716, 5.054], [4.876, 3.739, 10.222], [7.499, 1.63, 10.228], [8.086, 0.843, 7.777], [1.649, 7.573, 9.584], [3.244, 1.565, 8.348], [6.092, 9.52, 7.623], [4.433, 2.006, 12.246], [9.304, 9.105, 7.826], [6.905, 5.936, 5.82], [1.547, 9.244, 5.658], [5.449, 5.414, 8.07], [9.769, 4.477, 8.287], [0.288, 3.91, 7.187], [2.596, 6.413, 5.781], [7.254, 10.106, 11.73], [10.462, 9.365, 5.379], [7.473, 8.504, 9.657], [6.982, 0.121, 6.794], [7.858, 6.442, 14.448], [2.646, 3.948, 11.492], [2.14, 1.703, 5.669], [0.144, 3.62, 12.299], [10.494, 8.854, 16.398], [4.805, 9.402, 8.594], [7.857, 9.764, 5.725], [9.206, 3.104, 8.91], [0.44, 9.465, 14.973], [8.753, 5.523, 7.597], [1.642, 5.239, 5.183], [4.178, 0.912, 13.513], [5.622, 3.816, 5.919], [9.032, 7.354, 5.762], [8.516, 5.862, 6.033], [8.358, 0.628, 11.195], [4.952, 2.414, 6.267], [9.567, 2.774, 13.22], [9.152, 8.893, 6.191], [4.192, 6.049, 5.762], [2.104, 0.169, 5.117], [2.278, 7.878, 5.076], [9.487, 4.816, 5.172], [3.031, 1.963, 9.876], [8.76, 8.452, 19.102], [5.515, 5.344, 6.434], [2.284, 7.912, 8.158], [5.202, 9.545, 10.138], [2.138, 6.531, 7.336], [2.01, 1.713, 7.305], [9.029, 8.875, 9.439], [0.505, 6.618, 10.248], [1.415, 4.593, 12.338], [7.949, 2.125, 8.794], [3.814, 0.082, 8.185], [1.738, 9.137, 7.262], [0.096, 5.291, 9.4], [9.074, 1.523, 12.283], [4.821, 7.239, 14.308], [4.932, 10.029, 13.392], [6.501, 8.916, 10.911], [0.465, 4.179, 5.597], [3.65, 2.209, 5.32], [6.188, 7.761, 11.936], [7.197, 10.126, 24.879], [1.949, 3.115, 24.896], [7.292, 8.368, 20.684], [1.949, 10.119, 24.884], [4.392, 6.612, 24.946], [2.319, 8.249, 20.815], [5.821, 3.115, 23.405], [9.636, 3.119, 24.942], [7.196, 3.122, 24.873], [0.576, 10.12, 23.413], [9.638, 6.622, 24.936], [6.464, 8.444, 16.434], [3.274, 8.491, 18.911], [9.53, 6.009, 17.781], [3.42, 3.076, 21.14], [2.724, 6.937, 17.66], [7.143, 5.133, 20.784], [1.949, 6.622, 24.895], [4.392, 3.11, 24.94], [0.578, 3.121, 23.422], [2.373, 4.924, 20.717], [0.196, 3.441, 18.681], [9.962, 4.87, 23.127], [2.24, 1.206, 20.867], [1.985, 8.367, 22.933], [1.608, 5.982, 18.966], [5.929, 4.518, 19.066], [3.365, 1.384, 19.113], [7.233, 8.369, 22.928], [10.056, 10.2, 19.562], [9.96, 8.371, 23.121], [0.778, 6.447, 21.255], [1.988, 4.872, 22.94], [8.491, 8.37, 24.51], [3.241, 1.362, 24.518], [4.717, 2.918, 19.5], [3.38, 10.036, 20.926], [7.235, 4.877, 22.924], [7.287, 1.12, 20.818], [4.392, 10.112, 24.943], [9.084, 4.427, 20.224], [9.638, 10.12, 24.936], [8.488, 1.37, 24.507], [7.232, 1.37, 22.921], [0.681, 8.461, 19.639], [6.063, 6.687, 21.333], [9.96, 1.373, 23.123], [4.705, 1.363, 23.121], [0.81, 10.25, 21.338], [8.563, 10.033, 21.023], [4.71, 4.866, 23.13], [3.241, 8.362, 24.518], [3.031, 3.974, 18.868], [4.552, 10.072, 19.154], [8.488, 4.87, 24.51], [1.195, 0.755, 14.879], [5.823, 10.116, 23.41], [0.681, 3.259, 21.118], [6.315, 3.162, 21.172], [0.218, 5.503, 15.179], [1.985, 1.374, 22.933], [4.709, 8.364, 23.128], [8.149, 0.429, 18.609], [7.198, 6.621, 24.889], [8.608, 6.733, 21.014], [0.579, 6.62, 23.418], [5.827, 6.616, 23.415], [3.244, 4.863, 24.523], [1.93, 2.487, 17.878], [6.044, 10.046, 21.329], [1.178, 7.928, 16.974], [3.374, 6.545, 20.97], [7.638, 9.596, 17.313], [2.571, 0.81, 13.502], [8.447, 3.776, 13.753], [2.016, 1.044, 16.581], [1.65, 3.626, 16.125], [5.846, 1.254, 19.443], [5.19, 1.3, 16.44], [10.015, 6.641, 19.436], [6.601, 5.337, 16.734], [10.027, 3.222, 20.024], [9.01, 8.199, 16.325], [2.642, 5.871, 15.928], [6.074, 5.764, 18.071], [4.596, 1.565, 14.997], [8.9, 3.695, 16.511], [0.987, 1.171, 19.259], [7.114, 6.469, 18.968], [10.144, 10.075, 17.442], [9.188, 1.98, 20.286], [1.616, 4.922, 15.325], [6.678, 0.986, 16.3], [9.762, 7.646, 10.207], [7.621, 9.403, 14.229], [4.722, 6.422, 17.957], [2.078, 4.678, 13.833], [6.227, 9.002, 19.03], [4.796, 2.538, 17.256], [6.206, 8.324, 14.077], [4.604, 0.02, 17.123], [8.517, 5.103, 15.515]]}, "structure_after_r2SCAN": {"cell_angstrom": [10.5, 10.5, 30.0], "elements": "Si O O Si O O O O O O O O O O Si O O O O Si O Si O Si O O O Si O O Si O Si Si O O O O O Si O O Si Si Si Si Si O O O O O O Si Si O O O Si Si Si Si O O O O O O Si Si O O O O Hf O O Hf Hf O O Hf O O O O O Hf Hf O O Hf Hf O O Hf O O O O O Hf O O O Hf Hf Hf O O Hf O O O Hf O O O O O O O O Hf O Hf Hf Hf Hf O O O O O O O O Hf Hf Hf Hf O O O U O O O O O P U O P O O P O O O O O O P O O O O O O O U O U", "tags": "100111110011010010000000101011011001100100010100000110010011110011111001221221222221111112221121211121212221121212221122112211212111221212221111111111111111111111111111111111", "positions_angstrom": [[5.452, 3.94, 8.817], [6.033, 1.217, 6.091], [3.886, 8.082, 8.407], [3.602, 2.915, 11.076], [10.2, 2.258, 14.368], [0.948, 6.105, 11.672], [9.331, 10.286, 10.203], [6.767, 3.198, 8.345], [4.447, 2.524, 7.818], [1.002, 2.716, 5.054], [4.796, 3.77, 10.224], [7.44, 1.614, 10.207], [8.086, 0.843, 7.777], [1.622, 7.591, 9.569], [3.244, 1.565, 8.348], [6.092, 9.52, 7.623], [4.25, 2.068, 12.255], [9.304, 9.105, 7.826], [6.905, 5.936, 5.82], [1.547, 9.244, 5.658], [5.449, 5.414, 8.07], [9.769, 4.477, 8.287], [0.288, 3.91, 7.187], [2.596, 6.413, 5.781], [7.228, 10.082, 11.73], [10.462, 9.365, 5.379], [7.436, 8.499, 9.655], [6.982, 0.121, 6.794], [7.47, 6.473, 14.36], [2.5, 3.996, 11.461], [2.14, 1.703, 5.669], [-0.046, 3.706, 12.167], [10.04, 8.961, 16.341], [4.805, 9.402, 8.594], [7.857, 9.764, 5.725], [9.19, 3.105, 8.9], [0.005, 9.575, 14.92], [8.753, 5.523, 7.597], [1.642, 5.239, 5.183], [3.907, 0.961, 13.485], [5.622, 3.816, 5.919], [9.032, 7.354, 5.762], [8.516, 5.862, 6.033], [8.301, 0.619, 11.188], [4.952, 2.414, 6.267], [9.4, 2.873, 13.129], [9.152, 8.893, 6.191], [4.192, 6.049, 5.762], [2.104, 0.169, 5.117], [2.278, 7.878, 5.076], [9.487, 4.816, 5.172], [2.972, 2.006, 9.847], [8.231, 8.553, 19.012], [5.515, 5.344, 6.434], [2.284, 7.912, 8.158], [5.193, 9.574, 10.127], [2.138, 6.531, 7.336], [2.01, 1.713, 7.305], [8.983, 8.882, 9.435], [0.472, 6.646, 10.233], [1.256, 4.628, 12.306], [7.93, 2.126, 8.798], [3.814, 0.082, 8.185], [1.738, 9.137, 7.262], [0.104, 5.308, 9.377], [9.013, 1.545, 12.243], [4.476, 7.248, 14.171], [4.692, 10.1, 13.346], [6.46, 8.9, 10.921], [0.465, 4.179, 5.597], [3.65, 2.209, 5.32], [6.088, 7.74, 11.902], [6.611, 10.253, 24.805], [1.363, 3.242, 24.822], [6.738, 8.486, 20.623], [1.363, 10.246, 24.81], [3.806, 6.739, 24.871], [1.768, 8.354, 20.754], [5.235, 3.242, 23.331], [9.05, 3.246, 24.868], [6.61, 3.249, 24.798], [-0.01, 10.247, 23.338], [9.052, 6.749, 24.862], [5.946, 8.559, 16.368], [2.785, 8.582, 18.871], [9.047, 6.076, 17.701], [2.854, 3.195, 21.066], [2.25, 7.027, 17.633], [6.589, 5.253, 20.723], [1.363, 6.749, 24.821], [3.806, 3.237, 24.866], [-0.008, 3.248, 23.347], [1.815, 5.036, 20.658], [-0.369, 3.558, 18.612], [9.376, 4.996, 23.053], [1.705, 1.324, 20.807], [1.399, 8.494, 22.858], [1.061, 6.099, 18.893], [5.416, 4.64, 18.976], [2.838, 1.507, 19.04], [6.647, 8.496, 22.853], [9.525, 10.33, 19.512], [9.374, 8.498, 23.047], [0.237, 6.575, 21.183], [1.402, 4.999, 22.865], [7.905, 8.497, 24.435], [2.655, 1.489, 24.444], [4.196, 3.046, 19.427], [2.822, 10.154, 20.865], [6.649, 5.004, 22.849], [6.745, 1.238, 20.751], [3.806, 10.239, 24.869], [8.516, 4.561, 20.138], [9.052, 10.247, 24.861], [7.902, 1.497, 24.432], [6.646, 1.497, 22.847], [0.146, 8.583, 19.568], [5.507, 6.814, 21.249], [9.374, 1.5, 23.048], [4.119, 1.49, 23.047], [0.249, 10.383, 21.268], [8.007, 10.141, 20.958], [4.124, 4.993, 23.056], [2.655, 8.489, 24.444], [2.51, 4.106, 18.781], [4.045, 10.194, 19.128], [7.902, 4.996, 24.436], [0.901, 0.798, 14.778], [5.236, 10.243, 23.336], [0.105, 3.411, 21.049], [5.743, 3.294, 21.096], [-0.175, 5.6, 15.016], [1.399, 1.502, 22.859], [4.123, 8.49, 23.053], [7.653, 0.534, 18.565], [6.612, 6.748, 24.814], [8.073, 6.866, 20.969], [-0.007, 6.747, 23.344], [5.241, 6.743, 23.341], [2.658, 4.99, 24.449], [1.392, 2.615, 17.828], [5.468, 10.154, 21.227], [0.717, 8.044, 16.937], [2.83, 6.646, 20.899], [7.177, 9.683, 17.243], [2.303, 0.809, 13.408], [8.215, 3.838, 13.587], [1.574, 1.189, 16.507], [1.225, 3.832, 16.156], [5.32, 1.379, 19.381], [4.772, 1.416, 16.419], [9.45, 6.766, 19.36], [6.248, 5.426, 16.689], [9.464, 3.355, 19.954], [8.564, 8.272, 16.278], [2.206, 6.072, 15.828], [5.619, 5.868, 17.979], [4.221, 1.662, 14.959], [8.522, 3.704, 16.351], [0.445, 1.302, 19.203], [6.622, 6.588, 18.91], [9.631, 10.177, 17.379], [8.626, 2.12, 20.244], [1.227, 5.058, 15.266], [6.261, 1.089, 16.286], [9.724, 7.652, 10.17], [7.244, 9.468, 14.274], [4.277, 6.528, 17.796], [1.798, 4.68, 13.836], [5.74, 9.137, 18.926], [4.396, 2.669, 17.206], [5.867, 8.342, 14.067], [4.153, 0.153, 17.088], [8.126, 5.124, 15.398]]}, "run_times": ["melt and quench of 2 cells with the learned potential PET-MAD, 64 runs (174 atoms): 2,369 to 5,615 s each on 4 vCPUs (AMD EPYC, Intel Xeon).", "r²SCAN relaxation, 128 runs (174 atoms): 483 to 8,116 s each on 16 vCPUs (AMD EPYC, Intel Xeon).", "HSE06 single point, 4 runs (174 atoms): 619 to 844 s each on 16 vCPUs (AMD EPYC)."]}